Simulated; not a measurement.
{"formula": "Li4MgTeO6", "space_group": "C2", "property": "refractive index and optical absorption", "method": {"name": "r²SCAN by independent particles, moved to HSE06's gap, without excitons, local fields, phonons or spin–orbit coupling", "program": "dft", "known_error": "In our tests on 54 crystals with direct gaps over 1.2 eV, it missed the refractive index measured below the gap by 3% on average, while Abbe numbers were about a quarter too high, and absorption near the edge was often only half the measured."}, "notes": ["If p, d or f levels of Te form a band edge, spin–orbit coupling mixes them, which can brighten a weak or forbidden transition, though not one that parity forbids, and can shrink the spread between polarisations.", "The remaining notes are on the crystal's structure and ground state.", "The gap in r²SCAN is typically 20 to 30% too narrow, by our tests."], "values": {"refractive_index_at_long_wavelengths": 1.75, "electronic_permittivity": 3.06, "refractive_index_at_589_nm": 1.77, "refractive_index_at_589_nm_by_polarisation": {"nearly perpendicular to the ab plane": 1.76, "along b": 1.77, "at 5° from a": 1.77}, "birefringence_at_long_wavelengths": 0.011, "birefringence_at_589_nm": 0.011, "abbe_number": 53, "onset_of_direct_absorption_at_1_per_μm_eV": 5.7, "onset_above_band_gap_eV": 0.31, "onset_of_direct_absorption_at_10_per_μm_eV": 6.08, "direct_absorption_at_589_nm_per_μm": 0, "efficiency_of_an_ideal_solar_cell_0.5_μm_thick_by_direct_absorption_percent": 0.0}, "structure": {"cell": {"a": 5.16, "b": 8.888, "c": 5.129, "beta": 110.13}, "sites": [["Li", "2a", 0, 0, 0], ["Li", "2a", 0, 0.3222, 0], ["Li", "2a", 0, 0.6575, 0], ["Li", "2b", 0, 0.16, 0.5], ["Mg", "2b", 0, 0.8276, 0.5], ["Te", "2b", 0, 0.4935, 0.5], ["O", "4c", 0.2242, 0.6504, 0.7333], ["O", "4c", 0.2312, 0.4902, 0.2751], ["O", "4c", 0.2381, 0.342, 0.7323]], "relaxed_in": "r²SCAN", "starting_structure": "a calculated one from the Open Quantum Materials Database"}, "ground_state": {"method": "r²SCAN", "program": "dft", "energy_above_hull_meV_per_atom": 0, "magnetic_order": "none"}, "notes_on_the_results": {"notes": ["Every transition is moved up by 1.13 eV, which makes the least direct gap 5.69 eV, as in HSE06. The band gap in HSE06 is 5.39 eV, and without phonons nothing is absorbed between the two.", "The transition across r²SCAN's least direct gap, at Γ, is weak: its Kane energy 2|p|²/m is 0.16 eV, as a mean over polarisations. The first transition at that point whose mean Kane energy is 1 eV or more lies 0.05 eV higher.", "Some polarisation reaches 1 per μm at 5.69 eV, and at 5.82 eV all of them do, a spread of 0.14 eV. The first polarisation lies at 31° from c and the last at 8° from a, 87° apart.", "Up to 13 eV, the mean ε₂, smoothed by 0.1 eV, has peaks of 1.5 at 7.0 eV and 7.1 at 11.1 eV.", "The onsets share the error of HSE06's gap. In our tests on crystals other than halides to which it gave 4 to 6 eV, HSE06 missed 14 measured band gaps by 0.4 eV on average, nearly always too narrow, and 28 edges of absorption by as much, either way."]}, "run_times": {"this_property": ["HSE06 single point with band energies (12 atoms, 60 k-points, bands at 5 k-points): 12 s on 16 vCPUs (Intel Xeon).", "r²SCAN single point with independent-particle optics (12 atoms, 180 k-points, 66 bands, k·p interpolation between the k-points): 87 s on 4 vCPUs (Intel Xeon).", "r²SCAN single point with independent-particle optics (12 atoms, 180 k-points, 1 k-point for the optics, 20 empty bands): 44 s on 4 vCPUs (Intel Xeon).", "Together these used 12 vCPU-minutes."]}}